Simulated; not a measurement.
{"formula": "ScF3", "space_group": "Pm-3m", "property": "the elastic constants, and the bulk, shear and Young's moduli", "method": {"name": "small strains, starting from the crystal as relaxed in r²SCAN+D4", "program": "our DFT code", "run_in": "r²SCAN+D4", "as_run": ["Our DFT code strained the relaxed crystal, in r²SCAN+D4."], "in_general": "The cell is strained slightly along each independent direction, its atoms are relaxed, and the elastic constants are read from the stresses, in the ground state's own method and magnetic order. The moduli are Hill's means for a dense polycrystal at 0 K. They say how a perfect crystal gives at first, and nothing of when it yields or breaks. Our DFT code, VASP or ABINIT gives the forces and stresses, and our own scripts fit the constants to them. Outside our DFT code they also relax the atoms, and they correct VASP's stress for its cutoff."}, "notes": ["Our DFT code strained the relaxed crystal, in r²SCAN+D4."], "caution": "Some of these results are doubtful; see the notes after them.", "values": {"bulk_modulus_in_GPa": 100, "shear_modulus_in_GPa": 44, "Young's_modulus_in_GPa": 115}, "structure": {"cell": {"a": 4.025}, "sites": [["Sc", "1a", 0, 0, 0], ["F", "3d", 0.5, 0, 0]], "relaxed_in": "r²SCAN+D4", "starting_structure": "a measured one from the Crystallography Open Database"}, "notes_on_the_results": {"notes": ["Elastic constants in GPa (atoms relaxed under strains of about 1%): C₁₁ = 262, C₁₂ = 18.6, C₄₄ = 18.7.", "A polycrystal, by Hill's mean: bulk modulus 99.6 GPa, shear modulus 44.1 GPa, Young's modulus 115 GPa, Poisson's ratio 0.31. The crystal is so anisotropic that the mean is only a rough guide, since Reuss's and Voigt's bounds put the shear modulus between 28.3 and 59.8 GPa.", "A scan of these strained cells with the program dftd4 found no sharp step in D4."]}, "run_times": {"this_calculation": ["Our DFT code, r²SCAN+D4 relaxation in a fixed cell for the elastic constants, 3 runs (4 atoms, 7×7×7 k-mesh, 1 step): 2 to 5 s each on 4 vCPUs, summing to 12 s.", "dftd4, D4 dispersion coefficients under strain (4 atoms): 1 s on 4 vCPUs (AMD EPYC).", "Together these used 52 vCPU-seconds."]}}